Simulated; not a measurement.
{"formula": "Cd2OS", "space_group": "Cmc2_1", "property": "Seebeck coefficient against doping and temperature", "of": {"carriers": "holes"}, "method": {"name": "Boltzmann equation at a constant relaxation time, on HSE06's bands with spin–orbit coupling, as our own script fitted them to its levels and r²SCAN's", "program": "The DFT code and BoltzTraP2 26.3.1", "known_error": "In our tests on 16 doped crystals with gaps under 1 eV in r²SCAN, it missed 66 measured coefficients by 20 μV/K in the median, and nine in ten by under 70."}, "notes": ["Each mass is that of one parabolic band with as many holes and the same conductivity or Seebeck coefficient.", "While one sign of carrier conducts, the coefficient depends on how the relaxation time changes with energy, and not on its length. The second set of values has scattering in proportion to the density of states, which in doped crystals missed measurements by more, nearly always falling short, and sometimes had the wrong sign.", "The highest power factor is sought among the dopings of 10¹⁷ to 10²¹ per cm³ that give the coefficient the carriers' own sign, and leave the Fermi level within 0.5 eV of the gap.", "Doping only moves the Fermi level in the static crystal's bands, which is crude at 10²¹ per cm³. Phonon drag and polarons are left out, and whether the crystal can be so doped or so heated isn't calculated.", "The remaining notes are on the crystal's structure and ground state.", "The gap of an oxide of Zn, Cd, In or tetravalent Sn in r²SCAN is often half the real one."], "caution": "Some of these results are doubtful; see the notes after them.", "values": {"net_doping_per_cm3": [1e+18, 1e+19, 1e+20, 1e+21], "seebeck_coefficient_microvolt_per_K": {"300 K": [622, 425, 235, 71], "600 K": [702, 504, 307, 117], "900 K": [703, 539, 342, 145]}, "seebeck_coefficient_with_scattering_by_density_of_states_microvolt_per_K": {"300 K": [549, 353, 177, 64], "600 K": [663, 467, 274, 107], "900 K": [-137, 499, 322, 138]}, "seebeck_coefficient_by_axis_microvolt_per_K": {"a": {"300 K": [624, 426, 236, 72], "600 K": [704, 506, 309, 120], "900 K": [728, 542, 344, 148]}, "b": {"300 K": [614, 418, 232, 59], "600 K": [687, 488, 291, 91], "900 K": [559, 512, 315, 111]}, "c": {"300 K": [587, 390, 200, null], "600 K": [666, 468, 272, null], "900 K": [208, null, null, null]}}, "conductivity_over_relaxation_time_1e18_per_ohm_m_s": {"300 K": [0.041, 0.41, 4.1, 38], "600 K": [0.039, 0.39, 3.8, 36], "900 K": [0.037, 0.36, 3.6, 34]}, "conductivity_over_relaxation_time_by_axis_1e18_per_ohm_m_s": {"a": {"300 K": [0.11, 1.1, 11, 100], "600 K": [0.1, 1.0, 10, 99], "900 K": [0.1, 0.99, 9.8, 94]}, "b": {"300 K": [0.01, 0.1, 0.99, 8.8], "600 K": [0.009, 0.089, 0.88, 7.5], "900 K": [0.0085, 0.076, 0.75, 6.3]}, "c": {"300 K": [0.0031, 0.031, 0.28, null], "600 K": [0.0022, 0.022, 0.21, null], "900 K": [0.0026, null, null, null]}}, "undoped_seebeck_coefficient_microvolt_per_K": {"600 K": -502, "900 K": -323}, "undoped_seebeck_coefficient_with_scattering_by_density_of_states_microvolt_per_K": {"600 K": -859, "900 K": -562}, "undoped_seebeck_coefficient_by_axis_microvolt_per_K": {"a": {"600 K": -37, "900 K": 23}, "b": {"600 K": -811, "900 K": -557}, "c": {"600 K": -893, "900 K": -610}}, "undoped_conductivity_over_relaxation_time_1e18_per_ohm_m_s": {"600 K": 0.00025, "900 K": 0.014}, "undoped_conductivity_over_relaxation_time_by_axis_1e18_per_ohm_m_s": {"a": {"600 K": 0.00032, "900 K": 0.018}, "b": {"600 K": 0.00022, "900 K": 0.012}, "c": {"600 K": 0.00021, "900 K": 0.012}}, "undoped_carriers_of_each_sign_per_cm3": {"600 K": 1200000000000000.0, "900 K": 7.3e+16}, "fermi_level_below_the_valence_band_top_eV": {"300 K": [-0.11, -0.05, 0.01, 0.13], "600 K": [-0.29, -0.17, -0.05, 0.12], "900 K": [-0.49, -0.31, -0.12, 0.1]}, "conductivity_mass_in_electron_masses": {"300 K": [0.69, 0.69, 0.7, 0.74], "600 K": [0.73, 0.73, 0.74, 0.78], "900 K": [0.78, 0.78, 0.79, 0.83]}, "seebeck_mass_in_electron_masses": {"300 K": [2.7, 2.7, 2.8, 2.4], "600 K": [2.5, 2.5, 2.5, 2.2], "900 K": [2.2, 2.2, 2.2, 1.9]}, "highest_power_factor_over_relaxation_time_1e10_W_per_m_K2_s": {"300 K": 28, "600 K": 56, "900 K": 74}, "doping_at_that_power_factor_per_cm3": {"300 K": 3e+20, "600 K": 5e+20, "900 K": 7e+20}, "seebeck_coefficient_at_that_power_factor_microvolt_per_K": {"300 K": 144, "600 K": 169, "900 K": 178}, "gap_of_these_bands_eV": 1.06}, "structure": {"cell": {"a": 3.66, "b": 13.643, "c": 6.087}, "sites": [["Cd", "4a", 0, 0.0644, 0], ["Cd", "4a", 0, 0.3306, 0.0594], ["O", "4a", 0, 0.0795, 0.6419], ["S", "4a", 0, 0.3188, 0.6351]], "relaxed_in": "r²SCAN", "starting_structure": "a calculated one from the Open Quantum Materials Database"}, "ground_state": {"method": "r²SCAN", "program": "dft", "energy_above_hull_meV_per_atom": 94, "magnetic_order": "none"}, "notes_on_the_results": {"notes": ["The bands are r²SCAN's, corrected by a fit to HSE06's own levels at 42 k-points. Near the edges the fit misses a point that is left out of it by about 4 meV, on average.", "The bands have a gap of 1.06 eV, against a gap of 0.47 eV in r²SCAN with spin–orbit coupling.", "Within 0.3 eV of their top, the valence bands have maxima at a point near k = (0, 0.72, 0) (2 valleys, in one spin–orbit branch), at the zone-boundary point k = (0, 1, 0) (one valley, in one spin–orbit branch, 0.02 eV lower) and at the zone-boundary point k = (0, 1, 0) (one valley, 0.04 eV lower). Here k is in the reciprocal axes of the conventional cell. Valleys with a barrier of under 15 meV between them count as one. Where the coupling parts the spins, a valley that is named for a point may lie beside it. Where two bands cross, the interpolation can make the crossing look like a valley.", "The sums count the calculated bands' states within 1.2 eV of the band edges, with BoltzTraP2's limit on the Fermi function's argument (fd._FD_XMAX) set to 60. For the second set, our script finds the mean squared velocity at each energy in bins of 0.005 meV, on up to eight randomly shifted k-meshes.", "BoltzTraP2 interpolated the bands from 336 k-points that symmetry leaves distinct, and misses further points near the edges by about 1 meV. As a check, the sums were repeated with those further points in the interpolation, with other random shifts. That changes the given tables of Seebeck coefficients and conductivities by 1% or less, with a coefficient's size taken as at least 86 μV/K and at most 500. The values along an axis are null wherever it conducts under 2% as well as the best, since the fit's errors of a few meV can exceed the bands' own dispersion along it.", "The undoped crystal's own electrons and holes change the coefficient by 10 μV/K or more up to 10¹⁸ per cm³ at 900 K, and the second set's often at heavier doping and lower temperature too. Those values hang on the gap, and on giving electrons and holes the same relaxation time.", "The undoped values hang on the gap, and the coefficient above all on the assumption that electrons and holes have the same relaxation time. At 600 and 900 K they hold only for a perfect crystal, since a real one's defects can outnumber so few carriers. At 300 K so few carriers cross the gap that they aren't given.", "The values without an axis are for grains of all orientations side by side. It can conduct under 5% as well along c as it does at best, so the coefficient there is of little use, and a few carriers of the other sign can set it.", "The remaining notes are on the crystal's structure and ground state.", "Another structure of this formula, one from Alexandria in space group I-42d, lies 22 meV per atom below the crystal."]}, "run_times": {"this_property": ["r²SCAN+SOC single point with band energies, 7 runs (8 atoms, 144 k-points): from 14 s (bands at 28 k-points) to 37 s (bands at 93 k-points) on 16 vCPUs (Intel Xeon), summing to 2.8 min.", "Gaussian-process model of a hybrid's correction to the bands, 3 runs: 2 s each on 4 vCPUs (AMD EPYC), summing to 6 s.", "HSE06+SOC single point with band energies, 2 runs (8 atoms, 36 k-points, light settings): 1.8 min (bands at 12 k-points) and 1.9 min (bands at 18 k-points) on 16 vCPUs (Intel Xeon).", "BoltzTraP2, band interpolation and Boltzmann transport, 2 runs (8 atoms, 10 bands): 48 s (336 irreducible k-points) and 48 s (368 irreducible k-points) on 4 vCPUs (Intel Xeon).", "BoltzTraP2, band interpolation and search for valleys (8 atoms, 10 bands, 336 irreducible k-points): 13 s on 4 vCPUs (AMD EPYC).", "Together these used 1.9 vCPU-hours."]}}